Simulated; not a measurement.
{"formula": "YAu2Zn6", "space_group": "P4/mmm", "property": "relaxed structure and formation energy", "method": {"name": "r²SCAN", "program": "our DFT code", "known_error": "On alloys and other crystals with few anions or none in our tests, it missed measured formation enthalpies by 0.05 eV per atom and volumes by 1.5% on average. Its competing phases and elements may have used any of our builds. Put on one zero, their energies agreed within 0.13 meV per atom in nine of ten, but about one magnetic run in fifty ended in another state."}, "notes": ["A learned potential took the relaxation's first steps, and DFT finished it. No distortion of lower symmetry was looked for, except any that an order of spins or orbitals brings, so the crystal may be unstable against one.", "The values with spin–orbit coupling rest on a further run, with no atom moved. All the others leave it out. In our tests on six compounds, our DFT code and VASP differed by 0.01 eV per atom on average in the coupling's effect on the formation energy.", "The hull is built from a list of measured and predicted phases of these elements, in the same method. Most of those were relaxed by a learned potential and then loosely by DFT, which in a few left the potential's cell as it was.", "In our tests the cohesive energies of 22 transition metals missed by 0.4 eV per atom on average, and a compound carries its elements' errors in proportion.", "The states at the Fermi level are averaged over about 0.1 eV.", "A label such as Zn1 counts that element's sites, in the structure's order.", "The formation energy is relative to hcp Y (ferromagnetic in r²SCAN, unlike the real metal; the moments lower that metal by about 40 meV per Y atom), fcc Au and hcp Zn.", "Our list of phases has no other structure of this formula, so none was compared."], "structure": {"cell": {"a": 3.892, "c": 10.08}, "sites": [["Y", "1a", 0, 0, 0], ["Au", "2h", 0.5, 0.5, 0.1363], ["Zn", "1b", 0, 0, 0.5], ["Zn", "1d", 0.5, 0.5, 0.5], ["Zn", "4i", 0, 0.5, 0.3135]], "relaxed_in": "r²SCAN", "before_relaxation": {"source": "a calculated one from the Alexandria database", "space_group": "P4/mmm", "cell": {"a": 3.896, "c": 10.49}, "sites": [["Y", "1a", 0, 0, 0], ["Au", "2h", 0.5, 0.5, 0.1339], ["Zn", "1b", 0, 0, 0.5], ["Zn", "1d", 0.5, 0.5, 0.5], ["Zn", "4i", 0, 0.5, 0.3111]]}}, "values": {"formation_energy_eV_per_atom": -0.332, "energy_above_hull_meV_per_atom": 55, "cohesive_energy_eV_per_atom": 2.53, "band_gap_eV": 0.0, "states_at_fermi_level_per_eV_per_atom": 0.35, "unenhanced_sommerfeld_coefficient_mJ_per_K2_per_mol_of_atoms": 0.83, "density_g_per_cm3": 9.52, "volume_Å3_per_atom": 16.97, "magnetic_order": "none", "formation_energy_with_spin_orbit_eV_per_atom": -0.345, "band_gap_with_spin_orbit_eV": 0.0, "states_at_fermi_level_with_spin_orbit_per_eV_per_atom": 0.36, "dimensions_of_bonding": 3, "is_polar": false, "nearest_neighbours_Å": {"Au–Zn": 2.64, "Zn–Zn": 2.71, "Y–Au": 3.08}, "neighbours": {"Y": "8 Au at 3.08 Å [distorted cube]", "Au": "4 Zn at 2.64 Å, 1 Au at 2.75 Å and 4 Y at 3.08 Å", "Zn1": "12 Zn (8 at 2.71 and 4 at 2.75 Å) [cuboctahedron]", "Zn2": "12 Zn (8 at 2.71 and 4 at 2.75 Å) [cuboctahedron]", "Zn3": "2 Au at 2.64 Å and 8 Zn (4 at 2.71 and 4 at 2.75 Å)"}, "shortest_distances_of_other_pairs_Å": {"Y–Zn": 3.71, "Y–Y": 3.89}, "lowest_mixture_of_other_formulas": [{"formula": "YAu2Zn9", "space_group": "I4_1/amd", "share_of_atoms": 0.667, "formation_energy_eV_per_atom": -0.311, "structure_is_from": "Alexandria"}, {"formula": "YAu2Zn3", "space_group": "P6/mmm", "share_of_atoms": 0.333, "formation_energy_eV_per_atom": -0.538, "structure_is_from": "OQMD"}], "energy_above_that_mixture_meV_per_atom": 55}, "notes_on_the_results": {"notes": ["No lower state came from starting with parallel spins."]}, "run_times": {"relaxation_and_ground_state": ["The learned potential PET-MAD, first guess at the structure, which DFT may not use (9 atoms): 11 s on 4 vCPUs (Intel Xeon).", "Our DFT code, r²SCAN single point, 5 runs (9 atoms): from 7 s (200 k-points, light settings) to 18 s (588 k-points) on 4 vCPUs (AMD EPYC), summing to 62 s.", "Our DFT code, r²SCAN relaxation (9 atoms, 256 k-points, 5 steps): 22 s on 4 vCPUs (AMD EPYC).", "Our DFT code, r²SCAN single point with band energies (9 atoms, 294 k-points, bands at 156 k-points): 9 s on 16 vCPUs (AMD EPYC).", "Our DFT code, r²SCAN single point with density of states (9 atoms, 128 k-points, 1,024-point k-mesh for the density of states): 15 s on 4 vCPUs (AMD EPYC).", "Our DFT code, r²SCAN+SOC single point with density of states (9 atoms, 128 k-points, 1,024-point k-mesh for the density of states): 23 s on 16 vCPUs (AMD EPYC).", "Together these used 16 vCPU-minutes."]}}